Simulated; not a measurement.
{"formula": "Lu5Pd2In4", "space_group": "Pbam", "property": "electric field gradients and quadrupole couplings", "method": {"name": "r²SCAN", "program": "our DFT code", "known_error": "In our tests on 74 crystals, 83 quadrupole couplings of various elements lay typically 10% from the measured ones, and within 25% four times in five, though small ones can be far off."}, "notes": ["The gradients are for atoms at rest. Vzz is the tensor's principal value of largest size. A coupling is the size of eQVzz/h, for the isotope's tabulated quadrupole moment Q (Stone, IAEA, INDC(NDS)-0833, 2021). A site's number counts its element's sites in the structure's order.", "Spin–orbit coupling is left out, which can move the gradients at and beside Lu and In. In our tests it moved some heavy elements' by next to nothing, and Bi's in Bi₂Se₃ by over half.", "The gradient at Pd is what is left of large parts that cancel. In our repeats of gradients over 0.3 × 10²¹ V/m² that passed our other checks, our DFT code's and VASP's sizes differed by over a quarter at 3 of 36 sites of Pd and 12 of 55 of Pt."], "caution": "Some of these results are doubtful; see the notes after them.", "values": {"sites": {"Lu1": {"Vzz_1e21_V_per_m2": -2.81, "asymmetry": 0.32, "isotope": "175Lu", "quadrupole_coupling_size_MHz": 237, "highest_NQR_line_MHz": 50.2}, "Lu2": {"Vzz_1e21_V_per_m2": 6.43, "asymmetry": 0.52, "isotope": "175Lu", "quadrupole_coupling_size_MHz": 542, "highest_NQR_line_MHz": 113}, "Lu3": {"Vzz_1e21_V_per_m2": 17.1, "asymmetry": 0.39, "isotope": "175Lu", "quadrupole_coupling_size_MHz": 1445, "highest_NQR_line_MHz": 305}, "Pd": {"Vzz_1e21_V_per_m2": 9.29, "asymmetry": 0.45, "isotope": "105Pd", "quadrupole_coupling_size_MHz": 148, "highest_NQR_line_MHz": 42.9}, "In1": {"Vzz_1e21_V_per_m2": -9.65, "asymmetry": 0.41, "Vzz_axis": "towards a neighbouring Pd", "isotope": "115In", "quadrupole_coupling_size_MHz": 180, "highest_NQR_line_MHz": 29.6}, "In2": {"Vzz_1e21_V_per_m2": -9.22, "asymmetry": 0.31, "Vzz_axis": "towards a neighbouring Pd", "isotope": "115In", "quadrupole_coupling_size_MHz": 172, "highest_NQR_line_MHz": 28.5}}}, "structure": {"cell": {"a": 7.915, "b": 17.894, "c": 3.553}, "sites": [["Lu", "2a", 0, 0, 0], ["Lu", "4g", 0.1192, 0.4172, 0], ["Lu", "4g", 0.2449, 0.2195, 0], ["Pd", "4h", 0.0299, 0.3044, 0.5], ["In", "4h", 0.0765, 0.8508, 0.5], ["In", "4h", 0.208, 0.5673, 0.5]], "relaxed_in": "r²SCAN", "starting_structure": "a calculated one from the Materials Project"}, "ground_state": {"method": "r²SCAN", "program": "our DFT code", "energy_above_hull_meV_per_atom": 0, "magnetic_order": "none"}, "notes_on_the_results": {"notes": ["At In2, a coarser mesh of k-points changes the gradient by 6%.", "By Löwdin's projections, In1's p orbital along the axis of Vzz holds 0.91 electrons, and the two across it 0.75 each on average; In2's p orbital along the axis of Vzz holds 0.91 electrons, and the two across it 0.76 each on average. These counts move charge from anions to cations, so they compare only between sites with like neighbours, and to about 0.03 electron. In our tests an imbalance of under 0.2 electron followed the gradient poorly.", "At Lu1, Lu2, Lu3 and Pd, a coarser mesh of k-points may change the gradient by up to a quarter, or by 0.04 × 10²¹ V/m² where it is small."]}, "run_times": {"this_property": ["Our DFT code, r²SCAN single point with electric field gradients, 2 runs (22 atoms): 52 s (200 k-points) and 65 s (378 k-points) on 16 vCPUs (AMD EPYC).", "Our DFT code, r²SCAN single point (22 atoms, 200 k-points): 81 s on 16 vCPUs (AMD EPYC).", "Together these used 53 vCPU-minutes."]}}